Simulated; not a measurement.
{"formula": "ScCu2Ga", "space_group": "Fm-3m", "property": "phonon-limited electrical resistivity", "method": {"name": "Harmonic phonons and their coupling to the electrons by linear response in r²SCAN, without spin–orbit coupling, and then the Boltzmann equation, whose result our own script scales to the converged plasma energy", "program": "dft", "known_error": "In our tests it gave 0.35 to 1.6 times the measured resistivities of 37 compounds, and typically 0.85 times."}, "notes": ["The mesh of phonons stands for a supercell 13 Å wide. The electrons' smearing of 0.4 eV, with which the phonons were calculated, can hide a weak charge-density wave. For the sums over the Fermi surface, the phonons and their coupling were interpolated onto a much denser mesh.", "The wire is a square one along an edge of the cubic cell, whose walls scatter every electron diffusely. Wires in other directions may differ: in our two tests on cubic metals, they gave up to 7% more in NiAl, and about twice as much in ReO₃.", "In our tests on 20 superconductors, λ in r²SCAN was typically 1.5 times the value inferred from experiment."], "caution": "Some of these results are doubtful; see the notes after them.", "structure": {"cell": {"a": 6.132}, "sites": [["Sc", "4a", 0, 0, 0], ["Cu", "8c", 0.25, 0.25, 0.25], ["Ga", "4b", 0.5, 0.5, 0.5]], "relaxed_in": "r²SCAN", "starting_structure": "a measured one from the Crystallography Open Database"}, "values": {"resistivity_300K_microohm_cm": 17, "resistivity_rise_300K_percent_per_K": 0.35, "resistivity_77K_microohm_cm": 3.2, "resistivity_of_8nm_wire_along_best_of_three_axes_300K_microohm_cm": 29, "current_weighted_mean_free_path_300K_nm": 8.1, "drude_lifetime_300K_fs": 11, "electronic_thermal_conductivity_by_wiedemann_franz_300K_W_per_m_K": 42, "plasma_energy_eV": 5.1, "root_mean_square_fermi_speed_1e6_m_per_s": 0.66, "states_of_both_spins_at_fermi_level_per_eV_per_atom": 0.33, "electron_phonon_coupling_lambda": 0.36, "transport_electron_phonon_coupling": 0.39, "phonon_energy_below_which_half_of_the_transport_coupling_lies_meV": 11, "phonon_energy_below_which_half_of_the_resistivity_at_77K_lies_meV": 8.8}, "ground_state": {"method": "r²SCAN", "program": "dft", "energy_above_hull_meV_per_atom": 21, "magnetic_order": "none"}, "notes_on_the_results": {"notes": ["In μΩ cm, the resistivity is 1207 times the transport coupling, λ_tr, over the square of the plasma energy in eV, times 0.97 for how fully 300 K excites the phonons, and times 1.01 for the rest: the current favours the states that scatter least, and the bands change within kT of the Fermi level. The rise with temperature and the value at 77 K are by Ziman's formula, which at 77 K lay 10 to 80% above the full Boltzmann equation in our tests.", "The mean free path isn't scaled to the converged plasma energy, and its convergence with the mesh for the Fermi surface wasn't checked. With an eighth of the points on the mesh for the Fermi surface, the resistivity comes out 6% lower, and the wire's differs by 4%. That is usually mostly the coarser mesh's own error, and no error bar. The full mesh's density of states is within 3% of the converged one. The phonons' own mesh wasn't refined. The phonons were calculated directly at none of the wavevectors that would double the primitive cell, so an instability there could be missed."]}, "run_times": {"this_property": ["r²SCAN single point (4 atoms, 6×6×6 k-mesh): 3 s on 4 vCPUs (Intel Xeon 6975P-C).", "r²SCAN relaxation, 2 runs (4 atoms, 4 steps): 7 s (15×15×15 k-mesh) and 10 s (9×9×9 k-mesh) on 4 vCPUs.", "r²SCAN DFPT electron–phonon coupling with its ground state, Boltzmann resistivity and Eliashberg equations (4 atoms, 9×9×9 k-mesh, 3×3×3 q-mesh, 22×22×22 fine k- and q-mesh): 8.8 min on 16 vCPUs (AMD EPYC).", "Together these used 2.4 vCPU-hours."]}}